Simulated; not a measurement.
{"formula": "SiO2", "space_group": "I-42d", "property": "band gap under pressure", "method": {"name": "r²SCAN, from cells of slightly less and more volume with the shape and atoms relaxed, at 0 K", "program": "dft", "known_error": "In our tests of r²SCAN on nine mostly stiff crystals without moments, the gap's dE/d ln V was on average 1.0 eV from the measured one and its dE/dP 7 meV per GPa, though a soft crystal's error per GPa can be many times that."}, "notes": ["The remaining notes are on the crystal's structure and ground state.", "A real form can lie above another if it is made at high pressure or temperature. DFT can also misrank two forms, as r²SCAN puts rutile above anatase, and hcp Co above bcc.", "The gap in r²SCAN is typically 20 to 30% too narrow, by our tests."], "caution": "The crystal's structure or ground state is in some doubt; see the notes after the results.", "values": {"gap_slope_with_pressure_meV_per_GPa": 169, "gap_slope_with_log_volume_eV": -3.9, "least_direct_gap_slope_with_log_volume_eV": -3.9, "hydrostatic_bulk_modulus_GPa": 23.1}, "measured": ["Measured on SiO2 (phase not stated): bulk modulus 38 GPa (silica).", "Measured on SiO2 (rutile type, P42/mnm): bulk modulus 306 GPa (single crystal, Brillouin scattering)."], "structure": {"cell": {"a": 4.949, "c": 7.313}, "sites": [["Si", "4a", 0, 0, 0], ["O", "8d", 0.0977, 0.25, 0.125]], "relaxed_in": "r²SCAN", "starting_structure": "a calculated one from the Materials Project"}, "ground_state": {"method": "r²SCAN", "program": "dft", "energy_above_hull_meV_per_atom": 6, "band_gap_eV": 6.55, "magnetic_order": "none"}, "notes_on_the_results": {"notes": ["With 2% less and more volume (steps of 0.02 in ln V), and the shape and atoms relaxed, the pressure changes by +0.45 and −0.48 GPa, which is a bulk modulus of 23.1 GPa. Each 1% of volume changes a by 0.45% and c by 0.10%.", "The r²SCAN gap changes by +78 meV when squeezed and by −78 meV when stretched, so dE/d ln V is −3.90 eV and dE/dP is 168.5 meV per GPa.", "The gap stays direct, so the least direct gap has nearly the same slope.", "The remaining notes are on the crystal's structure and ground state.", "The crystal lies 6 meV per atom above another structure of this formula, a measured one (COD 9005017) in space group P3_221."]}, "run_times": {"this_property": ["r²SCAN relaxation in a fixed cell, 5 runs (6 atoms, 432 k-points): from 5 s (1 step) to 14 s (5 steps) on 4 vCPUs (AMD EPYC), summing to 49 s.", "r²SCAN single point with band energies, 3 runs (6 atoms, 5×5×5 k-mesh, bands at 42 k-points): 3 s each on 4 vCPUs (AMD EPYC), summing to 9 s.", "Together these used 3.9 vCPU-minutes."]}}